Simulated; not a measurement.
{"formula": "Cr4Mn2Ga3N3", "space_group": "C2/c", "property": "altermagnetism and spin splitting", "method": {"name": "r²SCAN", "program": "dft", "known_error": "Its classing of a given order agreed with a second analysis for all 137 antiferromagnets in our tests, so it is as sure as the calculated order and structure."}, "notes": ["The remaining notes are on the crystal's structure and ground state.", "r²SCAN can give a metal moments that are too large, or that the real one lacks, and can choose the wrong order."], "values": {"is_altermagnet": false, "largest_spin_moment_within_a_sphere_μB": 3.39, "best_other_order_less_best_altermagnet_meV_per_magnetic_atom": -144}, "structure": {"cell": {"a": 8.699, "b": 5.063, "c": 13.185, "beta": 102.73}, "sites": [["Cr", "8f", 0.1107, 0.0852, 0.0832], ["Cr", "8f", 0.2233, 0.0828, 0.4166], ["Mn", "8f", 0.049, 0.418, 0.9013], ["Ga", "4e", 0, 0.9454, 0.25], ["Ga", "8f", 0.1812, 0.4023, 0.25], ["N", "4c", 0.25, 0.25, 0], ["N", "8f", 0.0834, 0.2496, 0.5001]], "relaxed_in": "r²SCAN", "starting_structure": "a calculated one from the Open Quantum Materials Database"}, "ground_state": {"method": "r²SCAN", "program": "dft", "energy_above_hull_meV_per_atom": 50, "magnetic_order": "antiferromagnetic"}, "notes_on_the_results": {"notes": ["In the calculated order, spins are opposed in all of the Cr1–Cr1 pairs at 2.72 Å and in all of the Cr1–Cr2 pairs at 2.73 Å. An element's sites are numbered as they come in the structure. The real crystal's pattern can be another.", "It isn't an altermagnet, since an inversion takes one spin's atoms to the other's, which makes the two spins' bands the same at every k-point. Of the orders that were searched, the best altermagnet lies 144 meV per Cr or Mn atom higher. That compares the best order of each sort on the structure and k-points of the search's rougher runs, and so leaves out what each gains by relaxing. The two oppose about the same shares of the near pairs of spins, so a list of orders by those shares may show them as one."]}}